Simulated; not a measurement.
{"formula": "Rh2NiAl", "space_group": "P4/mmm", "property": "orbital make-up of the electronic states", "method": {"name": "r²SCAN, with Löwdin's projections of the states", "program": "our DFT code", "known_error": "In our tests on 61 crystals, our DFT code and VASP agreed within 0.05 eV on a centre and 1 point on a share nine times in ten, but another choice of orbitals often changes a share by 10 to 60% of itself, and typically moves a centre by 0.1 eV, or by 0.3 for an early metal's d and 0.7 for a metal's p."}, "notes": ["Our DFT code projects the states on free atoms' orbitals, made orthogonal by Löwdin's method, and our own script averages over energy, so counts and shares are approximate.", "A shell's centre is the mean energy of the middle 80% of its filled states, over all its element's atoms, and its marks are the means around their 10% and 90% points. Its count includes its share of the bonds, so a formally empty shell has one too.", "Energies are from the Fermi level, and states are counted down to −12 eV, or −17 for Al 3p. A shell may have gaps between its marks, so its centre is a mean and needn't be a level. Weight in a distant band can pull a mark far out, and the centre too.", "Densities of states are of both spins, and are converged to about 5%, except beside narrow peaks and in dips. Those at the Fermi level are averaged over about 0.1 eV, so beside a steep edge they take in its tail.", "The rest of the states lies in shells that aren't named, such as most elements' outer s, or in no orbital, as between the atoms. Most metals' empty p shells aren't projected on, so their neighbours' counts and shares take in part of that weight.", "The remaining notes are on the crystal's structure and ground state.", "r²SCAN can give a metal moments that are too large, or that the real one lacks, and can choose the wrong order."], "structure": {"cell": {"a": 4.143, "c": 2.977}, "sites": [["Rh", "2e", 0, 0.5, 0.5], ["Ni", "1a", 0, 0, 0], ["Al", "1c", 0.5, 0.5, 0]], "relaxed_in": "r²SCAN", "starting_structure": "a calculated one from the Open Quantum Materials Database"}, "values": {"filled_shells": {"Rh 4d": {"electrons_per_atom": 8.4, "centre_eV": -3.05, "lower_mark_eV": -5.3, "upper_mark_eV": -1.1}, "Ni 3d": {"electrons_per_atom": 8.6, "centre_eV": -2.35, "lower_mark_eV": -4.5, "upper_mark_eV": -0.9}, "Al 3p": {"electrons_per_atom": 2.1, "centre_eV": -4.27, "lower_mark_eV": -7.0, "upper_mark_eV": -1.4}}, "states_at_the_fermi_level_per_eV_per_atom": 0.88, "mean_states_per_eV_per_atom_in_ranges_from_the_fermi_level": {"−1.5 to 0 eV": 1.08, "−0.3 to 0 eV": 0.38, "0 to 0.3 eV": 1.23, "0 to 1.5 eV": 0.54}, "shares_at_the_fermi_level_percent": {"Rh 4d": 58, "Ni 3d": 38, "Al 3p": 1, "the rest": 3}, "states_at_the_fermi_level_per_eV_per_atom_of_its_element": {"Rh 4d": 1.02, "Ni 3d": 1.33, "Al 3p": 0.052}}, "ground_state": {"method": "r²SCAN", "program": "our DFT code", "energy_above_hull_meV_per_atom": 24, "magnetic_order": "antiferromagnetic"}, "notes_on_the_results": {"notes": ["Within 1.5 eV of the Fermi level the density of states, per eV and atom and averaged over about 0.1 eV, is highest (2.04) at the lower end of that range. Within 1.5 eV of the Fermi level it is lowest (0.21) at +0.80 eV."]}, "run_times": {"this_property": ["Our DFT code, r²SCAN single point with density of states (8 atoms, 486 k-points, 2,816-point k-mesh for the density of states, spin-polarised): 26 s on 16 vCPUs (AMD EPYC)."]}}